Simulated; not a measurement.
{"fragment": "Ir(acac)3", "formula": "IrC15H21O6", "covered_by": "CH3*, 6 in the cell, or 3.7 a nm²", "abbreviations": {"acac": "acetylacetonate, C5H7O2"}, "face": "Ir(111)", "about": "Part of a network of reactions for the thermal atomic layer deposition of Ir on itself. The slab was cut from the crystal at rev-vdW-DF2's lattice (a = 3.859 Å), and is 11.1 Å thick, with its lowest 67% of atoms held. In rev-vdW-DF2's tests of this slab with Cl, CO and an adatom, a finer k-mesh than the energies' moved an energy of adsorption by up to 0.02 eV (1.0%), a wider cell (where the site was the same) by 0.05 eV (2.3%), and more held layers by 0.06 eV (2.9%), where the percentages are of those energies' mean size.", "method": "Plane-wave PAW DFT in our DFT code. rev-vdW-DF2 made the structures and vibrations, from starts that learned potentials proposed, and r²SCAN+rVV10, optB88-vdW and RPBE are single points on those structures. optB88-vdW is close kin to rev-vdW-DF2, so their agreement shows little. RPBE has no dispersion, so it binds large fragments too weakly, to the slab and to each other. A star marks what is adsorbed. Energies are electronic, with no zero-point energy unless they say so. PET-MAD ran with D3 dispersion. The slab is Ir150, with its lowest 100 atoms held, in a cell of 1.61 nm² by 32.5 Å, with a dipole correction. Its k-mesh is 2×2 shifted for structures and 3×3 shifted for energies, which are extrapolated from a Gaussian smearing of 0.2 eV. Each energy had a search for lower electronic states. rev-vdW-DF2's also tested for a magnet, and the other methods have spin only where it found one. In a bond or a structure the slab's atoms are marked (s) and the layer's (l), and z is from the slab's highest atom under the layer alone. Atoms count as bonded within 1.22 times the sum of their covalent radii plus 0.1 Å, and hollows of different stacking aren't told apart. Wavenumbers are with the slab held still, so by the reduced mass the stretch of a bond to one of its atoms is too low, by up to about half where that atom is much the lighter. The layer is held still too, so the stretch of a heavy atom's bond to one of its light atoms can be several times too low. The layer's copies are spectators, and whatever the equation names is added to them. Every structure has that same count, which stay whole on the slab but are arranged anew, and its energy is taken against the layer alone, as its own search arranged it, which needn't be the lowest way. What is added can squeeze the spectators into the rest of a small cell, which can cost more than on a wide face at this coverage. Only a metal atom that is added, bare or in a complex, may bond to spectators, and not if one of its ligands is their like. Any other bond to one counts as another species, and so as another step. Whether such a layer would form, or last at a process's temperature, isn't tested here.", "the_layer_alone_in_rev-vdW-DF2": {"copies_by_their_bonds": {"C to 1 Ir": 6}}, "known_errors": ["Against 9 binding energies of H, O and small molecules on Ru, Rh and Ir, derived from measurements, the mean absolute error was 0.33 eV (29% of the mean size) in rev-vdW-DF2, 0.49 (43%) in r²SCAN+rVV10, 0.33 (29%) in optB88-vdW and 0.29 (25%) in RPBE. In rev-vdW-DF2, all of them were too strong. RPBE's error is mostly that of NH₃ and two alkanes, which it binds too weakly or not at all. In rev-vdW-DF2, 7 differences between them of over 0.2 eV (0.61 on average) were 25% off, and 100% had the right sign. So rev-vdW-DF2 missed our pass mark (0.2 eV and 25%, with differences under 50% off and 85% right in sign). Trends between faces are barely tested. No measured case had a halogen, a precursor or a large ligand, or was on Mo or a compound.", "In all 26 whole reactions that were checked against tabulated enthalpies (of metal halides, carbonyls and RuO₄), all four methods put the way from the gaseous precursor to the film too far uphill, by a mean 1.6 to 1.9 eV a molecule (47% to 57% of the mean size). Their spread doesn't show this error, and how it's shared among the steps is unknown.", "That check is of clean faces. Among spectators only two values were checked, water's binding among O on Ru and CO's barrier to burning among O on Rh (with 0.44 of a layer, against the measured 0.5), and the mean absolute error was 0.18 eV (20% of the mean size) in rev-vdW-DF2, 0.33 (37%) in r²SCAN+rVV10, 0.18 (21%) in optB88-vdW and 0.27 (30%) in RPBE. These are too few for a pass.", "A lower arrangement may exist. A fragment that is no step's reactant has seldom had such a start.", "Of 161 random states and tops on covered faces, a search twice as long from another seed found one lower by over 0.1 eV for 29 (18%), by 1.12 eV at most, and only a higher one for 25. It found one for 1 of the 2 that had none.", "In 14 random cases with no spin in the narrower cells, VASP's r²SCAN+rVV10 gave the saddles' heights over their two ends within 0.008 eV of this program's on average (1.0% of their mean size), and 0.04 eV at worst."], "search": "The learned potential PET-MAD relaxed 56 starts, and then 32 changes to the lowest. The starts brought the free molecule down onto the layer or into a hole in it, or took its poses from the clean face, so a lower form may lie behind a barrier. One more had DFT's state on the clean face, held while the spectators settled. Another learned potential relaxed the lowest again. DFT relaxed 7 of the proposed structures.", "reaction": "Ir(acac)3(g) → Ir(acac)3*", "its_energy_eV": {"covered": {"rev-vdW-DF2": -1.49, "r²SCAN+rVV10": -2.36, "optB88-vdW": -1.54, "RPBE": 3.19, "range": "5.55 eV, 259% of their mean size (0.87 eV without RPBE)", "signs": "differ, but only by RPBE's"}, "clean": {"rev-vdW-DF2": -2.22, "r²SCAN+rVV10": -3.06, "optB88-vdW": -2.22, "RPBE": 1.53}}, "rise_from_the_clean_face_eV": {"rev-vdW-DF2": 0.73, "r²SCAN+rVV10": 0.69, "optB88-vdW": 0.68, "RPBE": 1.67, "range": "0.99 eV, 105% of their mean size (0.05 eV without RPBE)", "signs": "agree"}, "in_rev-vdW-DF2": {"bonded": "C to 1 Ir (×4); O to 1 Ir (×2)", "bonded_on_the_clean_face": "C to 1 Ir (×4); O to 1 Ir (×2)", "bonds_to_the_slab_Å": {"C8–Ir(s)": [2.2], "C10–Ir(s)": [2.15], "O15–Ir(s)": [2.13], "C36–Ir(s)": [2.22], "C38–Ir(s)": [2.17], "O43–Ir(s)": [2.1]}, "own_bonds_Å": {"C2–C6": 1.5, "Ir1–O7": 2.0, "C6–O7": 1.27, "C6–C8": 1.45, "C8–C10": 1.51, "C10–C11": 1.52, "Ir1–O15": 2.09, "C10–O15": 1.45, "C16–C20": 1.5, "Ir1–O21": 2.0, "C20–O21": 1.29, "C20–C22": 1.4, "C22–C24": 1.4, "C24–C25": 1.5, "Ir1–O29": 2.01, "C24–O29": 1.29, "C30–C34": 1.5, "Ir1–O35": 2.0, "C34–O35": 1.27, "C34–C36": 1.45, "C36–C38": 1.51, "C38–C39": 1.52, "Ir1–O43": 2.09, "C38–O43": 1.45}, "bader_charge_e": -0.5, "bader_charges_e": {"Ir1": 1.55, "C2": 0.0, "C6": 0.78, "O7": -1.06, "C8": -0.12, "C10": 0.36, "C11": 0.03, "O15": -0.94, "C16": 0.03, "C20": 0.73, "O21": -1.05, "C22": -0.05, "C24": 0.73, "C25": 0.02, "O29": -1.05, "C30": 0.0, "C34": 0.78, "O35": -1.06, "C36": -0.12, "C38": 0.36, "C39": 0.03, "O43": -0.95}, "work_function_eV": {"the_layer_alone": 5.16, "with_it": 3.71}, "wavenumbers_cm-1": "28 46 51 65 76 83 87 90 125 129 135 143 171 175 184 191 204 206 217 224 229 233 242 243 252 271 276 283 288 296 310 318 329 350 391 399 422 432 444 466 480 487 527 536 537 589 598 632 639 642 653 690 703 709 761 768 774 834 839 923 929 931 945 952 960 983 984 991 994 1003 1015 1017 1019 1020 1026 1058 1064 1130 1135 1188 1190 1191 1266 1315 1318 1335 1336 1343 1348 1349 1351 1386 1392 1396 1406 1407 1408 1410 1412 1416 1421 1421 1425 1453 1507 1521 1528 1529 2743 2828 2841 2860 2933 2947 2956 2959 2968 2971 3001 3008 3009 3012 3016 3049 3051 3054 3055 3087 3112", "to_the_nearest_spectators_Å": ["H42–H(l) 1.90", "H4–H(l) 2.18", "H32–H(l) 2.36"], "structure_Å": "Ir1 0.00 0.00 3.37; C2 -0.92 4.17 3.33; H3 -1.26 4.72 2.43; H4 -0.15 4.81 3.81; H5 -1.75 4.01 4.02; C6 -0.30 2.87 2.94; O7 -0.72 1.85 3.56; C8 0.76 2.86 1.94; H9 1.18 3.90 1.93; C10 1.92 1.89 1.93; C11 3.01 2.17 2.95; H12 2.60 2.15 3.97; H13 3.81 1.41 2.87; H14 3.46 3.16 2.76; O15 1.46 0.52 1.97; C16 2.50 0.49 6.79; H17 2.32 0.40 7.87; H18 3.28 -0.23 6.49; H19 2.90 1.50 6.57; C20 1.26 0.25 5.99; O21 1.43 0.38 4.72; C22 0.06 -0.08 6.63; H23 0.08 -0.12 7.72; C24 -1.17 -0.38 6.01; C25 -2.38 -0.67 6.85; H26 -3.18 0.04 6.59; H27 -2.76 -1.68 6.61; H28 -2.17 -0.61 7.92; O29 -1.39 -0.44 4.75; C30 0.76 -4.20 3.30; H31 1.60 -4.08 3.99; H32 -0.02 -4.82 3.77; H33 1.09 -4.76 2.39; C34 0.19 -2.87 2.91; O35 0.70 -1.87 3.50; C36 -0.91 -2.84 1.97; H37 -1.36 -3.85 1.97; C38 -2.02 -1.81 1.95; C39 -3.14 -1.93 2.97; H40 -2.74 -2.08 3.99; H41 -3.72 -0.99 2.97; H42 -3.81 -2.75 2.73; O43 -1.48 -0.47 1.96; Ir(s) -0.09 2.44 -0.04; Ir(s) 2.65 2.30 -0.05; Ir(s) 1.30 -0.01 -0.08; Ir(s) -0.04 -2.46 -0.04; Ir(s) -2.77 -2.28 -0.02; Ir(s) -1.42 0.03 -0.08; H(l) -4.66 -4.44 2.62; H(l) 0.26 6.55 2.58; H(l) -0.88 -6.64 2.53"}, "run_times": ["a search for a fragment's layers with the learned potential PET-MAD (250 atoms): 11,348 s on 16 vCPUs (AMD EPYC).", "anneals by molecular dynamics, and relaxations with a learned potential, and not DFT (174 atoms): 118 s on one shared H100.", "relaxations with a learned potential, and not DFT, 2 runs (174 to 217 atoms): 2 s each on one shared H100.", "rev-vdW-DF2 relaxation of a slab in our DFT code, 11 runs (174 to 217 atoms): 318 to 5,911 s each on 16 vCPUs (AMD EPYC, Intel Xeon).", "a run of our DFT code that needed more memory, 2 runs (174 atoms): 297 to 578 s each on 16 vCPUs (AMD EPYC, Intel Xeon).", "rev-vdW-DF2 single point on a slab in our DFT code, with a search for lower electronic states, 3 runs (174 to 217 atoms): 925 to 3,170 s each on 32 vCPUs (AMD EPYC, Intel Xeon).", "a search for a fragment's poses with the learned potential PET-MAD (193 atoms): 1,381 s on 16 vCPUs (AMD EPYC).", "a search for a fragment's poses among spectators with the learned potential PET-MAD (217 atoms): 1,542 s on 16 vCPUs (AMD EPYC).", "a search for spectators' places around a held fragment with the learned potential PET-MAD (217 atoms): 538 s on 16 vCPUs (AMD EPYC).", "r²SCAN+rVV10 single point on a slab in our DFT code, with a search for lower electronic states (174 atoms): 799 s on 16 vCPUs (AMD EPYC).", "optB88-vdW single point on a slab in our DFT code, with a search for lower electronic states (174 atoms): 367 s on 16 vCPUs (Intel Xeon).", "RPBE single point on a slab in our DFT code, with a search for lower electronic states (174 atoms): 258 s on 16 vCPUs (Intel Xeon).", "rev-vdW-DF2 single point on a slab in our DFT code, with a search for lower electronic states (174 atoms): 298 s on 16 vCPUs (Intel Xeon).", "rev-vdW-DF2 force constants of an adsorbate by finite differences in our DFT code, 8 runs (217 atoms): 1,936 to 7,611 s each on 16 vCPUs (AMD EPYC, Intel Xeon).", "r²SCAN+rVV10 single point on a slab in our DFT code, with a search for lower electronic states (217 atoms): 1,261 s on 32 vCPUs (Intel Xeon).", "optB88-vdW single point on a slab in our DFT code, with a search for lower electronic states (217 atoms): 208 s on 32 vCPUs (AMD EPYC).", "RPBE single point on a slab in our DFT code, with a search for lower electronic states (217 atoms): 155 s on 32 vCPUs (AMD EPYC)."]}